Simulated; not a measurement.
{"formula": "NaYGeCl6", "space_group": "P-31c", "property": "spin–orbit splittings at the band edges", "method": {"name": "r²SCAN with spin–orbit coupling", "program": "dft", "known_error": "In our tests on 11 semiconductors with no atom heavier than tellurium, r²SCAN's split-off energies were typically 5% under the measured ones (in Carrier and Wei, arXiv:cond-mat/0403409), while its gaps are usually too narrow, and its spin splittings have had only one test against measurement (Sakano et al., arXiv:1205.3005)."}, "notes": ["The bands, and so the gap, were made self-consistent with spin–orbit coupling, with no atom moved.", "The crystal has an inversion, which with time reversal keeps every level twofold, so no band's spins are split.", "Coordinates of k are in the reciprocal axes of the conventional cell.", "The remaining notes are on the crystal's structure and ground state.", "The gap of a halide in r²SCAN+rVV10 is typically 25 to 35% too narrow, by our tests."], "values": {"r²SCAN_gap_without_the_coupling_eV": 4.55, "r²SCAN_gap_with_the_coupling_eV": 4.53, "valence_top_at": "near k = (0.33, −0.17, 0.17)", "conduction_bottom_at": "near k = (0.44, 0.12, 0.46)", "valence_spin_splitting_meV": 0, "valence_spin_splitting_coefficient_α_eV_Å": 0, "conduction_spin_splitting_meV": 0, "conduction_spin_splitting_coefficient_α_eV_Å": 0}, "structure": {"cell": {"a": 6.764, "c": 11.989}, "sites": [["Na", "2b", 0, 0, 0], ["Y", "2c", "1/3", "2/3", 0.25], ["Ge", "2d", "2/3", "1/3", 0.25], ["Cl", "12i", 0.0025, 0.3502, 0.1274]], "relaxed_in": "r²SCAN+rVV10", "starting_structure": "a calculated one from the Alexandria database"}, "ground_state": {"method": "r²SCAN+rVV10", "program": "dft", "energy_above_hull_meV_per_atom": 25, "magnetic_order": "none"}, "notes_on_the_results": {"notes": ["Without the coupling, neither edge is a threefold level that lies clear of the other bands, so no split-off energy is given."]}, "run_times": {"this_property": ["r²SCAN single point, 2 runs (18 atoms): 11 s (32 k-points) and 21 s (96 k-points) on 4 vCPUs (Intel Xeon).", "r²SCAN single point with band energies, 3 runs (18 atoms, 32 k-points): from 7 s (bands at 26 k-points) to 13 s (bands at 42 k-points) on 16 vCPUs (Intel Xeon), summing to 31 s.", "r²SCAN single point with band energies (18 atoms, 32 k-points, bands at 21 k-points): 20 s on 4 vCPUs (Intel Xeon).", "r²SCAN+SOC single point with band energies (18 atoms, 32 k-points, with a search for the band edges over many further k-points): 33 s on 16 vCPUs (Intel Xeon).", "Together these used 21 vCPU-minutes."]}}